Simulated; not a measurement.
{"formula": "FrNiInF6", "space_group": "Imma", "property": "refractive index and optical absorption", "method": {"name": "r²SCAN+U by independent particles, moved to HSE06's gap, without excitons, local fields, phonons or spin–orbit coupling", "program": "dft", "known_error": "We have no test on magnets, and in our tests on 54 other crystals with direct gaps over 1.2 eV, it missed the refractive index measured below the gap by 3% on average."}, "notes": ["In a magnet one shift for all transitions is crude, and those within an ion's own shell, which colour many such crystals, are missing.", "The onsets share the error of HSE06's gap. In our tests on 44 magnetic insulators of 3d metals, HSE06 missed the measured gap, mostly an edge of absorption, by 0.7 eV on average, and was usually too wide.", "The remaining notes are on the crystal's structure and ground state.", "Nearly all the compounds of Fr from which the hull is built are copies of like elements' compounds, so a missing competing phase is likelier than usual.", "In our tests on five chlorides and bromides, the gap in r²SCAN with a U was up to 1.5 eV too narrow. We have tested no fluoride, whose gap may be several eV too narrow.", "r²SCAN+U can choose the wrong magnetic order, or give one to a crystal that really has none."], "values": {"refractive_index_at_long_wavelengths": 1.52, "electronic_permittivity": 2.31, "refractive_index_at_589_nm": 1.53, "refractive_index_at_589_nm_by_polarisation": {"along a": 1.54, "along b": 1.52, "along c": 1.53}, "birefringence_at_long_wavelengths": 0.016, "birefringence_at_589_nm": 0.017, "abbe_number": 67, "onset_of_direct_absorption_at_1_per_μm_eV": 5.73, "onset_above_band_gap_eV": 1.0, "onset_of_direct_absorption_at_10_per_μm_eV": 7.46, "direct_absorption_at_589_nm_per_μm": 0, "efficiency_of_an_ideal_solar_cell_0.5_μm_thick_by_direct_absorption_percent": 0.0}, "structure": {"cell": {"a": 7.466, "b": 7.745, "c": 10.658}, "sites": [["Fr", "4e", 0, 0.25, 0.601], ["Ni", "4c", 0.25, 0.25, 0.25], ["In", "4a", 0, 0, 0], ["F", "4e", 0, 0.25, 0.3081], ["F", "4e", 0, 0.25, 0.9203], ["F", "16j", 0.2034, 0.0628, 0.1219]], "relaxed_in": "r²SCAN+U (U = 2.4 eV on Ni)", "starting_structure": "a guess, made by putting other elements into another crystal's structure, with its cell estimated from like compounds, by learned potentials and a fit to DFT's volumes"}, "ground_state": {"method": "r²SCAN+U", "program": "dft", "energy_above_hull_meV_per_atom": 0, "magnetic_order": "antiferromagnetic"}, "notes_on_the_results": {"notes": ["Every transition is moved up by 0.94 eV, which makes the least direct gap 4.73 eV, as in HSE06. That is also its band gap.", "The transition across r²SCAN+U's least direct gap, at Γ, is forbidden or nearly so: its Kane energy 2|p|²/m is under 0.01 eV. The first transition at that point whose mean Kane energy is 1 eV or more lies 2.33 eV higher.", "Direct absorption that is under 1 per μm, but can still matter in a thick piece, begins at the least direct gap of 4.73 eV.", "Some polarisation reaches 1 per μm at 5.65 eV, and at 5.92 eV all of them do, a spread of 0.27 eV. By axis, it is first reached at 5.92 eV along a, 5.85 eV along b and 5.65 eV along c.", "Up to 12 eV, the mean ε₂, smoothed by 0.1 eV, has peaks of 1.0 at 8.7 eV and 1.2 at 10.4 eV."]}, "run_times": {"this_property": ["HSE06 single point with band energies (18 atoms, 16 k-points, bands at 2 k-points, spin-polarised): 33 s on 32 vCPUs (Intel Xeon).", "r²SCAN+U single point with independent-particle optics, 2 runs (18 atoms, 5×5×5 k-mesh, spin-polarised): 67 s (1 k-point for the optics, 45 empty bands) and 18 min (73 empty bands, k·p interpolation between the k-points) on 16 vCPUs (Intel Xeon).", "Together these used 5.4 vCPU-hours."]}}